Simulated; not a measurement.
{"formula": "B4C", "space_group": "Cm", "property": "the elastic constants, and the bulk, shear and Young's moduli", "method": {"name": "small strains, starting from the crystal as relaxed in r²SCAN", "program": "VASP 6.6.1", "run_in": "r²SCAN", "as_run": ["VASP strained the relaxed crystal, in r²SCAN."], "by_quantity": ["elastic constant C₁₁, elastic constant C₁₂, elastic constant C₁₃, elastic constant C₃₃, elastic constant C₄₄, elastic constant C₆₆: r²SCAN; in the model cell's axes, which needn't be the real crystal's"], "in_general": "The cell is strained slightly along each independent direction, its atoms are relaxed, and the elastic constants are read from the stresses, in the ground state's own method and magnetic order. The moduli are Hill's means for a dense polycrystal at 0 K. They say how a perfect crystal gives at first, and nothing of when it yields or breaks. Our DFT code, VASP or ABINIT gives the forces and stresses, and our own scripts fit the constants to them. Outside our DFT code they also relax the atoms, and they correct VASP's stress for its cutoff.", "caveats": ["Real boron carbide has mostly B₁₁C icosahedra and C–B–C chains, and is rhombohedral because the C takes different places in different icosahedra. In this ordered monoclinic model it always takes the same."]}, "notes": ["VASP strained the relaxed crystal, in r²SCAN."], "values": {"bulk_modulus_in_GPa": 245, "shear_modulus_in_GPa": 213, "Young's_modulus_in_GPa": 496}, "structure": {"cell": {"a": 8.751, "b": 5.593, "c": 5.046, "beta": 118.82}, "sites": [["B", "2a", 0, 0, 0], ["B", "2a", 0.1854, 0, 0.6571], ["B", "2a", 0.3837, 0, 0.6315], ["B", "2a", 0.6941, 0, 0.809], ["B", "4b", 0.0249, 0.1625, 0.3241], ["B", "4b", 0.1328, 0.2569, 0.1188], ["B", "4b", 0.2511, 0.2544, 0.5144], ["B", "4b", 0.3569, 0.161, 0.3043], ["C", "2a", 0.1965, 0, 0.9943], ["C", "2a", 0.5731, 0, 0.9235], ["C", "2a", 0.8175, 0, 0.7013]], "relaxed_in": "r²SCAN", "starting_structure": "a calculated one from the Materials Project"}, "notes_on_the_results": {"notes": ["Elastic constants in GPa (atoms relaxed under strains of about 1%, x along a and y in the plane of a and b): C₁₁ = 523, C₁₂ = 95.5, C₁₃ = 91.3, C₂₂ = 569, C₂₃ = 86.6, C₃₃ = 576, C₄₄ = 217, C₅₅ = 206, C₆₆ = 197, C₁₅ = −34.4, C₂₅ = 48.6, C₃₅ = 36.7, C₄₆ = 35.8.", "A polycrystal, by Hill's mean: bulk modulus 245 GPa, shear modulus 213 GPa, Young's modulus 496 GPa, Poisson's ratio 0.16."]}, "run_times": {"this_calculation": ["The learned potential PET-OMat, finite-difference Hessian to precondition DFT's relaxation, 9 runs (15 atoms): 10 to 13 s each on 4 vCPUs, summing to 1.8 min.", "VASP, r²SCAN relaxation in a fixed cell for the elastic constants, 9 runs (15 atoms, 180 k-points): from 59 s (2 steps) to 4.4 min (4 steps) on 16 vCPUs, summing to 24 min.", "Together these used 6.4 vCPU-hours."]}}